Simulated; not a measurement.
{"formula": "Ni6Zn2Ge", "space_group": "P-62m", "property": "relaxed structure and formation energy", "method": {"name": "r²SCAN", "program": "dft", "known_error": "On alloys and other crystals with few anions or none in our tests, it missed measured formation enthalpies by 0.05 eV per atom and volumes by 1.5% on average. Its competing phases and elements may have used any of our builds. Put on one zero, their energies agreed within 0.13 meV per atom in nine of ten, but about one magnetic run in fifty ended in another state."}, "notes": ["A learned potential took the relaxation's first steps, and DFT finished it. No distortion of lower symmetry was looked for, except any that an order of spins or orbitals brings, so the crystal may be unstable against one.", "The hull is built from a list of measured and predicted phases of these elements, in the same method. Most of those were relaxed by a learned potential and then loosely by DFT, which in a few left the potential's cell as it was.", "In our tests the cohesive energies of 22 transition metals missed by 0.4 eV per atom on average, and a compound carries its elements' errors in proportion.", "The states at the Fermi level are averaged over about 0.1 eV.", "A label such as Ni1 counts that element's sites, in the structure's order.", "The formation energy is relative to ferromagnetic fcc Ni, hcp Zn and diamond Ge.", "Our list of phases has no other structure of this formula, so none was compared."], "values": {"formation_energy_eV_per_atom": -0.121, "energy_above_hull_meV_per_atom": 100, "cohesive_energy_eV_per_atom": 3.98, "band_gap_eV": 0.0, "states_at_fermi_level_per_eV_per_atom": 0.71, "unenhanced_sommerfeld_coefficient_mJ_per_K2_per_mol_of_atoms": 1.68, "density_g_per_cm3": 9.02, "volume_Å3_per_atom": 11.36, "magnetic_order": "none", "dimensions_of_bonding": 3, "is_polar": false, "nearest_neighbours_Å": {"Ni–Ge": 2.37, "Ni–Zn": 2.4}, "neighbours": {"Ni1": "2 Ge at 2.37 Å, 2 Zn at 2.40 Å and 8 Ni (2 at 2.58, 4 at 2.62 and 2 at 2.63 Å) [anticuboctahedron]", "Ni2": "1 Ge at 2.48 Å, 4 Zn at 2.51 Å and 8 Ni (2 at 2.58, 4 at 2.62 and 2 at 2.63 Å)", "Zn": "9 Ni (3 at 2.40 and 6 at 2.51 Å) and 2 Zn at 2.58 Å", "Ge": "9 Ni (6 at 2.37 and 3 at 2.48 Å) and 2 Ge at 2.58 Å"}, "lowest_mixture_of_other_formulas": [{"formula": "Ni3Ge", "space_group": "Pm-3m", "share_of_atoms": 0.444, "formation_energy_eV_per_atom": -0.244, "structure_is_from": "the Materials Project"}, {"formula": "NiZn", "space_group": "P4/mmm", "share_of_atoms": 0.444, "formation_energy_eV_per_atom": -0.254, "structure_is_from": "the Materials Project"}, {"formula": "Ni", "share_of_atoms": 0.111}], "energy_above_that_mixture_meV_per_atom": 100}, "structure": {"cell": {"a": 6.768, "c": 2.577}, "sites": [["Ni", "3f", 0.2948, 0, 0], ["Ni", "3g", 0.6332, 0, 0.5], ["Zn", "2c", "1/3", "2/3", 0], ["Ge", "1b", 0, 0, 0.5]], "relaxed_in": "r²SCAN", "before_relaxation": {"source": "a calculated one from the Alexandria database", "space_group": "P-62m", "cell": {"a": 6.865, "c": 2.606}, "sites": [["Ni", "3f", 0.295, 0, 0], ["Ni", "3g", 0.634, 0, 0.5], ["Zn", "2c", "1/3", "2/3", 0], ["Ge", "1b", 0, 0, 0.5]]}}, "notes_on_the_results": {"notes": ["No lower state came from starting with parallel or opposed spins. The first, coarse run had moments, which died in the relaxation."]}, "run_times": {"relaxation_and_ground_state": ["The learned potential PET-OMat, first guess at the structure, which DFT may not use (9 atoms): 9 s on 4 vCPUs (Intel Xeon).", "r²SCAN single point, 10 runs (9 atoms): from 9 s (378 k-points, light settings) to 36 s (378 k-points, spin-polarised, light settings) on 4 vCPUs (AMD EPYC), summing to 3.3 min.", "r²SCAN single point, 2 runs (18 atoms, spin-polarised, light settings): 13 s (189 k-points) and 29 s (324 k-points) on 16 vCPUs (AMD EPYC).", "r²SCAN relaxation, 2 runs (9 atoms, 504 k-points, spin-polarised, 6 steps): 19 to 23 s each on 16 vCPUs.", "r²SCAN single point with band energies (9 atoms, 540 k-points, bands at 200 k-points): 38 s on 4 vCPUs (AMD EPYC).", "Together these used 39 vCPU-minutes."]}}